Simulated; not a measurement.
{"formula": "RbF", "space_group": "Fm-3m", "property": "the elastic constants, and the bulk, shear and Young's moduli", "method": {"name": "small strains, starting from the crystal as relaxed in vdW-DF3-opt2", "program": "VASP 6.6.1", "run_in": "vdW-DF3-opt2", "as_run": ["VASP strained the relaxed crystal, in vdW-DF3-opt2."], "in_general": "The cell is strained slightly along each independent direction, its atoms are relaxed, and the elastic constants are read from the stresses, in the ground state's own method and magnetic order. The moduli are Hill's means for a dense polycrystal at 0 K. They say how a perfect crystal gives at first, and nothing of when it yields or breaks. Our DFT code, VASP or ABINIT gives the forces and stresses, and our own scripts fit the constants to them. Outside our DFT code they also relax the atoms, and they correct VASP's stress for its cutoff."}, "notes": ["VASP strained the relaxed crystal, in vdW-DF3-opt2."], "structure": {"cell": {"a": 5.613}, "sites": [["Rb", "4a", 0, 0, 0], ["F", "4b", 0.5, 0.5, 0.5]], "relaxed_in": "vdW-DF3-opt2", "starting_structure": "a measured one from the Crystallography Open Database"}, "values": {"bulk_modulus_in_GPa": 31, "shear_modulus_in_GPa": 15, "Young's_modulus_in_GPa": 39}, "notes_on_the_results": {"notes": ["Elastic constants in GPa (atoms relaxed under strains of about 1%): C₁₁ = 68.4, C₁₂ = 12.0, C₄₄ = 9.8.", "A polycrystal, by Hill's mean: bulk modulus 30.8 GPa, shear modulus 15.2 GPa, Young's modulus 39.1 GPa, Poisson's ratio 0.29."]}, "run_times": {"this_calculation": ["The learned potential PET-OMat, finite-difference Hessian to precondition DFT's relaxation, 2 runs (2 atoms): 1 s each on 4 vCPUs (AMD EPYC).", "VASP, vdW-DF3-opt2 relaxation in a fixed cell for the elastic constants, 2 runs (2 atoms, 432 k-points, 1 step): 14 to 27 s each on 16 vCPUs (AMD EPYC).", "Together these used 11 vCPU-minutes."]}}